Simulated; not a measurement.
{"formula": "SrYMgIn", "space_group": "F-43m", "property": "plasma frequency and Fermi velocity", "method": {"name": "r²SCAN", "program": "The DFT code and BoltzTraP2 26.3.1", "known_error": "In our tests on 28 metals, its plasma frequencies missed the measured ones by 13% in the median and were mostly too high, most of all in the magnets Fe and FeSn, at 1.7 and 2.6 times the measured."}, "notes": ["BoltzTraP2 interpolated the bands from 413 irreducible k-points. The sums over the Fermi surface are at 300 K, without spin–orbit coupling. The plasma frequency is Drude's, unscreened. All electrons are taken to have one mean free path λ, which isn't calculated. Correlations that make electrons heavier are left out."], "structure": {"cell": {"a": 7.833}, "sites": [["Sr", "4a", 0, 0, 0], ["Y", "4b", 0.5, 0.5, 0.5], ["Mg", "4c", 0.25, 0.25, 0.25], ["In", "4d", 0.75, 0.75, 0.75]], "relaxed_in": "r²SCAN", "starting_structure": "a calculated one from the Alexandria database"}, "values": {"plasma_frequency_eV": 2.94, "rms_fermi_velocity_1e5_m_per_s": 4.13, "resistivity_times_mean_free_path_1e-16_ohm_m2": 25.6}, "ground_state": {"method": "r²SCAN", "program": "dft", "energy_above_hull_meV_per_atom": 89, "magnetic_order": "none"}, "notes_on_the_results": {"notes": ["On their own k-mesh, these sums have 0.58 states per eV and atom at the Fermi level."]}, "run_times": {"this_property": ["r²SCAN single point with band energies, 7 runs (4 atoms, 7×7×7 k-mesh): from 8 s (bands at 35 k-points) to 24 s (bands at 413 k-points) on 4 vCPUs, summing to 1.8 min.", "BoltzTraP2, band interpolation and Boltzmann transport, 4 runs (4 atoms, 3 bands): from 3 s (72 irreducible k-points) to 5 s (413 irreducible k-points) on 4 vCPUs (AMD EPYC), summing to 15 s.", "Together these used 8.3 vCPU-minutes."]}}